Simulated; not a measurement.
{"formula": "CuV2S4", "space_group": "Fd-3m", "property": "core-level binding energy in X-ray photoemission", "of": {"line": "Cu 2p3/2"}, "method": {"name": "HSE06 without the valence electrons' spin–orbit coupling, with a core electron lifted to the Fermi level on one atom in a supercell of 56 atoms, and the valence electrons relaxed (ΔSCF)", "program": "dft", "known_error": "In our tests without moments, this calculation in HSE06 put 15 measured lines of elements past Ti too low by 0.4 to 2.8 eV, so only differences between one element's crystals should be set against measurements."}, "notes": ["The spins were started in the crystal's ferromagnetic order.", "The energies are the calculation's own, with no measured line to set their scale. In the supercell, the DFT code's search for a lower state of the electrons was off. Satellites, vibrations and surfaces are left out.", "The remaining notes are on the crystal's structure and ground state.", "A real form can lie above another if it is made at high pressure or temperature. DFT can also misrank two forms, as r²SCAN puts rutile above anatase, and hcp Co above bcc.", "Without a U, r²SCAN can turn an insulating sulfide or selenide with moments into a metal, as r²SCAN did GaV₄S₈ in our tests, though most such metals had no gap in HSE06 either.", "r²SCAN can give a metal moments that are too large, or that the real one lacks, and can choose the wrong order."], "caution": "The crystal's structure or ground state is in some doubt; see the notes after the results.", "values": {"binding_energy_from_the_fermi_level_eV": 928.35, "counted_from": "the Fermi level"}, "structure": {"origin_choice": 2, "cell": {"a": 9.857}, "sites": [["Cu", "8a", 0.125, 0.125, 0.125], ["V", "16d", 0.5, 0.5, 0.5], ["S", "32e", 0.2557, 0.2557, 0.2557]], "relaxed_in": "r²SCAN", "starting_structure": "a calculated one from the Materials Project"}, "ground_state": {"method": "r²SCAN", "program": "dft", "energy_above_hull_meV_per_atom": 20, "magnetic_order": "ferromagnetic"}, "notes_on_the_results": {"notes": ["The same calculation in plain r²SCAN gives 935.30 eV. Part of that difference is the core's own, and alike in all of the element's crystals.", "The remaining notes are on the crystal's structure and ground state.", "Another structure of this formula, one from the Materials Project in space group F-43m, lies 7 meV per atom below the crystal.", "The V ions lie on a symmetry axis and, by a rough count from the net moment, may have their d level partly filled, and no run started from a Jahn–Teller distortion that alternates from ion to ion. So r²SCAN could have missed a gap that needs such a distortion, or an order of the orbitals or charges."]}, "run_times": {"this_property": ["HSE06 single point (14 atoms, 128 k-points, spin-polarised): 2.9 min on 16 vCPUs (AMD EPYC).", "HSE06 ΔSCF core-level binding energy from a ground state and a core-hole run (56 atoms, 32 k-points, spin-polarised): 2.5 h on 32 vCPUs (AMD EPYC).", "r²SCAN single point (14 atoms, 128 k-points, spin-polarised): 12 s on 4 vCPUs (AMD EPYC).", "r²SCAN ΔSCF core-level binding energy from a ground state and a core-hole run (56 atoms, 32 k-points, spin-polarised): 3.5 min on 16 vCPUs (AMD EPYC).", "Together these used 81 vCPU-hours."]}}